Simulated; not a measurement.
{"formula": "AlAs", "crystal": "AlAs", "space_group": "F-43m", "property": "how much a point defect lowers the lattice thermal conductivity", "of": {"defect": "Fe on Al's site", "site": "4a (0, 0, 0)", "charge": 0, "unpaired_electrons": 5, "guest's_distance_from_that_site_in_r²SCAN_Å": 0.0, "masses_amu": {"Fe": 55.8, "Al": 27.0}, "1e20_per_cm3_as_percent_of_the_atoms": 0.23}, "series": ["Defects on Al's site in AlAs, at a charge of 0, as scatterers of heat", "Fe on Al's site in AlAs, at each charge, as a scatterer of heat", "Fe on Al's site in different crystals, at a charge of 0, as a scatterer of heat"], "method": {"programs": "VASP 6.6.1 for the forces, phono3py 4.13 for three-phonon scattering and the Boltzmann equation, FourPhonon 1.3 for four-phonon scattering, and our own scripts for the sum over the three lowest branches, isotope scattering (by Tamura's formula), relaxations, force constants and T-matrix", "steps": ["The defect's spin and starting structure were taken from a separate search of ours in VASP, among several structures. By that search's energies in r²SCAN, set against HSE06's band edges, this is its stable charge for Fermi levels from 0 to 1.24 eV above the valence-band top, in a gap of 2.09 eV.", "It was relaxed in r²SCAN in supercells of 64 and 216 sites, and from r²SCAN's structure in HSE06 and in PBEsol in 64, each at that method's own lattice constants, with its spin held. Since one k-point can distort a defect in the small supercell, r²SCAN relaxed it there with 4 symmetric ones, and the force that one alone then leaves was taken out of the other two methods' relaxations. Its distances and stretching constants are given for the large supercell in r²SCAN, and for the small one in the other two. ", "In each of those, force constants were calculated for the guest and its first neighbours, and for any far-moved or spin-bearing atoms and their neighbours, by moves of ±0.02 Å, with symmetry used for equivalent atoms. In r²SCAN's small supercell that was done for the nearest 17 atoms, out to about the second neighbours, and every method takes the outer ones' part from there. HSE06 and PBEsol take the change from the small supercell to the large one from r²SCAN. Further out, to about 11 Å, the change in the force constants comes from the defect's strain and the pure crystal's third-order constants.", "Each phonon's rate of scattering is the T-matrix's, which holds to all orders for one defect in an endless crystal (after Mingo and others, 2010). It's averaged over the defect's orientations, multiplied by the concentration, and added to the phonon's other rates. A rate that is given for a frequency is a weighted mean over the phonons within about 12% of it, each scaled to it as the fourth power (or within about 20% and as the square, for the pure crystal's). So near a sharp resonance it can be far from the rate at that very frequency. Mass and bonds interfere, so their separate parts don't add up to the whole. A resonance here is a frequency at which one scattering channel's phase shift rises through an odd multiple of π/2, where that channel scatters as strongly as it can. It may be sharp or very broad, and is counted only if the shift goes on by at least 0.1π before it falls back. The shifts are found with the crystal's spectrum smoothed over about 0.2% of its highest frequency, so a resonance that needs a sharper feature of that spectrum, such as a flat band's edge, isn't counted. In 200 tests on coarser grids of frequencies and wavevectors, 96% gave the same result within 3%. In the others the lowest resonance moved by up to 60%, or was found on only one grid.", "The pure crystal was relaxed in each method, at 0 K and with no thermal expansion. HSE06's was relaxed in r²SCAN with the hybrid's change in the forces and stress added, as found in a supercell of 64 atoms.", "Its harmonic force constants come from moving each atom by ±0.02 Å, in r²SCAN in a supercell of 216 atoms. HSE06's and PBEsol's are those, plus the method's own difference from r²SCAN in 64 atoms. Each supercell has one k-point, away from Γ, and a cutoff of 420 eV. The dipoles' long-range part has VASP's Born charges in PBEsol, and the electronic permittivity in r²SCAN from our DFT code. It's multiplied by 0.99 in HSE06 and 0.89 in PBEsol, as fitted to their distant force constants.", "Its third- and fourth-order constants were fitted to the forces in small, randomly shaken supercells, in r²SCAN and in PBEsol. HSE06 has no fit of its own. It takes r²SCAN's, with the third order multiplied by 1.01, the ratio of the two methods' cubic forces in one shaken supercell.", "The conductivity is the lattice's alone, with three-phonon, four-phonon and natural isotope scattering, and is a mean over directions unless one is named. Relaxation times were summed over a mesh of 29,791 wavevectors, except in the three lowest branches, which our own script summed over 6,000 distinct ones that crowd towards Γ. There the three- and four-phonon rates are interpolated, with the three-phonon ones near Γ calculated on meshes two and four times as fine. For longer waves than were calculated, both are taken to fall as the square of the frequency. What the full solution of the Boltzmann equation adds to the relaxation times' result was taken from a mesh of 9,261 wavevectors, and the tunnelling between branches was added."], "known_error": "This method missed our pass mark against measurements at 300 K. For 11 impurities that give few free carriers, r²SCAN's added thermal resistivity is typically off by a factor of 1.6, either way, where the mark was 1.5. The worst three are off by 2.5 to 3, and the conductivity itself typically by 22%. Of 21 pairs of their samples that differ clearly, 15 are in the right order. A twelfth impurity gave no result. The change in the force constants is cut off beyond the nearest atoms, in every method alike. Against r²SCAN's own forces for a frozen sound wave, on ten dopants, that put the bonds' part of the scattering off by about 10% in the middle of the acoustic band, and by a typical factor of 1.5 (2.7 at worst) at the lowest frequencies tested, either way. Against published calculations of 12 defects, r²SCAN's added resistivity is within 40% for nine. For three shallow dopants it's about two to four times smaller than theirs, which we haven't explained."}, "results": {"r²SCAN": {"mean_conductivity_at_300_K_W_per_m_K": {"pure": 99.9, "1e17 per cm³": 99.8, "1e18 per cm³": 98.7, "1e19 per cm³": 89.2, "1e20 per cm³": 54.6, "1e21 per cm³": 21.9}, "defects_per_cm3_that_lower_it_by": {"a tenth": 9.1e+18, "half": 1.3e+20}, "with_1e20_defects_per_cm3": {"fall_at_300_K_percent": 45, "added_thermal_resistivity_at_300_K_m_K_per_kW": 8.3, "conductivity_at_300_K_with_part_of_the_scattering_W_per_m_K": {"the change of mass alone": 75.4, "the change of the bonds alone": 68.6}, "other_conductivities_W_per_m_K": {"at 200 K": {"pure": 173, "with_defects": 77.8}, "at 400 K": {"pure": 68.4, "with_defects": 42.4}, "at 600 K": {"pure": 39.9, "with_defects": 29.0}, "with boundaries that limit free paths to 20 nm, at 300 K": {"pure": 9.52, "with_defects": 8.01}, "with boundaries that limit free paths to 100 nm, at 300 K": {"pure": 27.6, "with_defects": 18.7}, "with boundaries that limit free paths to 1000 nm, at 300 K": {"pure": 68.7, "with_defects": 37.2}}, "below_which_half_of_the_heat_is_carried_by_relaxation_times_at_300_K": {"frequency_THz": {"pure": 2.5}, "free_path_nm": {"pure": 350}}, "mean_scattering_rates_of_phonons_at_300_K_per_ns": {"0.5 THz": {"by_the_defects": 0.011, "by_their_mass_alone": 0.0024, "by_their_bonds_alone": 0.0081, "in_the_pure_crystal": 1.0}, "1 THz": {"by_the_defects": 0.19, "by_their_mass_alone": 0.044, "by_their_bonds_alone": 0.14, "in_the_pure_crystal": 3.3}, "1.5 THz": {"by_the_defects": 1.2, "by_their_mass_alone": 0.31, "by_their_bonds_alone": 0.77, "in_the_pure_crystal": 4.8}, "2 THz": {"by_the_defects": 6.1, "by_their_mass_alone": 1.7, "by_their_bonds_alone": 2.8, "in_the_pure_crystal": 7.1}, "3 THz": {"by_the_defects": 38, "by_their_mass_alone": 13, "by_their_bonds_alone": 15, "in_the_pure_crystal": 18}, "4 THz": {"by_the_defects": 37, "by_their_mass_alone": 7.6, "by_their_bonds_alone": 26, "in_the_pure_crystal": 54}}}, "lowest_resonance": "none up to 4.5 THz, below which over 90% of the pure crystal's heat is carried", "the_guest's_neighbours": [{"to": "4 As", "distance_Å": 2.44, "stretching_constant_eV_per_Å2": 5.3}], "Al's_neighbours_in_the_pure_crystal": [{"to": "4 As", "distance_Å": 2.46, "stretching_constant_eV_per_Å2": 5.8}], "principal_stiffnesses_against_moving_that_atom_alone_eV_per_Å2": {"Fe": [8.9, 8.9, 8.9], "Al in the pure crystal": [10.1, 10.1, 10.1]}}, "HSE06": {"mean_conductivity_at_300_K_W_per_m_K": {"pure": 99.6, "1e17 per cm³": 99.4, "1e18 per cm³": 98.2, "1e19 per cm³": 87.9, "1e20 per cm³": 51.8, "1e21 per cm³": 19.7}, "defects_per_cm3_that_lower_it_by": {"a tenth": 8.2e+18, "half": 1.1e+20}, "with_1e20_defects_per_cm3": {"fall_at_300_K_percent": 48, "added_thermal_resistivity_at_300_K_m_K_per_kW": 9.2, "conductivity_at_300_K_with_part_of_the_scattering_W_per_m_K": {"the change of mass alone": 75.8, "the change of the bonds alone": 63.3}, "other_conductivities_W_per_m_K": {"at 200 K": {"pure": 173, "with_defects": 73.2}, "at 400 K": {"pure": 68.3, "with_defects": 40.7}, "at 600 K": {"pure": 40.2, "with_defects": 28.2}, "with boundaries that limit free paths to 20 nm, at 300 K": {"pure": 9.58, "with_defects": 7.94}, "with boundaries that limit free paths to 100 nm, at 300 K": {"pure": 27.6, "with_defects": 18.2}, "with boundaries that limit free paths to 1000 nm, at 300 K": {"pure": 68.2, "with_defects": 35.4}}, "below_which_half_of_the_heat_is_carried_by_relaxation_times_at_300_K": {"frequency_THz": {"pure": 2.5}, "free_path_nm": {"pure": 360}}, "mean_scattering_rates_of_phonons_at_300_K_per_ns": {"0.5 THz": {"by_the_defects": 0.015, "by_their_mass_alone": 0.0024, "by_their_bonds_alone": 0.013, "in_the_pure_crystal": 1.1}, "1 THz": {"by_the_defects": 0.27, "by_their_mass_alone": 0.045, "by_their_bonds_alone": 0.22, "in_the_pure_crystal": 3.3}, "1.5 THz": {"by_the_defects": 1.8, "by_their_mass_alone": 0.31, "by_their_bonds_alone": 1.2, "in_the_pure_crystal": 4.5}, "2 THz": {"by_the_defects": 9.8, "by_their_mass_alone": 1.8, "by_their_bonds_alone": 5.0, "in_the_pure_crystal": 7.2}, "3 THz": {"by_the_defects": 42, "by_their_mass_alone": 13, "by_their_bonds_alone": 21, "in_the_pure_crystal": 19}, "4 THz": {"by_the_defects": 38, "by_their_mass_alone": 7.7, "by_their_bonds_alone": 26, "in_the_pure_crystal": 46}}}, "lowest_resonance": "none up to 4.5 THz, below which over 90% of the pure crystal's heat is carried", "the_guest's_neighbours": [{"to": "4 As", "distance_Å": 2.45, "stretching_constant_eV_per_Å2": 5.4}], "Al's_neighbours_in_the_pure_crystal": [{"to": "4 As", "distance_Å": 2.46, "stretching_constant_eV_per_Å2": 5.9}], "principal_stiffnesses_against_moving_that_atom_alone_eV_per_Å2": {"Fe": [8.7, 8.7, 9.1], "Al in the pure crystal": [10.2, 10.2, 10.2]}}, "PBEsol": {"mean_conductivity_at_300_K_W_per_m_K": {"pure": 70.6, "1e17 per cm³": 70.6, "1e18 per cm³": 70.0, "1e19 per cm³": 64.9, "1e20 per cm³": 42.9, "1e21 per cm³": 17.6}, "defects_per_cm3_that_lower_it_by": {"a tenth": 1.3e+19, "half": 1.8e+20}, "with_1e20_defects_per_cm3": {"fall_at_300_K_percent": 39, "added_thermal_resistivity_at_300_K_m_K_per_kW": 9.2, "conductivity_at_300_K_with_part_of_the_scattering_W_per_m_K": {"the change of mass alone": 59.1, "the change of the bonds alone": 49.7}, "other_conductivities_W_per_m_K": {"at 200 K": {"pure": 122, "with_defects": 61.9}, "at 400 K": {"pure": 48.3, "with_defects": 32.8}, "at 600 K": {"pure": 28.2, "with_defects": 21.9}, "with boundaries that limit free paths to 20 nm, at 300 K": {"pure": 8.2, "with_defects": 6.73}, "with boundaries that limit free paths to 100 nm, at 300 K": {"pure": 21.5, "with_defects": 14.6}, "with boundaries that limit free paths to 1000 nm, at 300 K": {"pure": 47.8, "with_defects": 28.4}}, "below_which_half_of_the_heat_is_carried_by_relaxation_times_at_300_K": {"frequency_THz": {"pure": 2.1}, "free_path_nm": {"pure": 310}}, "mean_scattering_rates_of_phonons_at_300_K_per_ns": {"0.5 THz": {"by_the_defects": 0.019, "by_their_mass_alone": 0.003, "by_their_bonds_alone": 0.016, "in_the_pure_crystal": 1.4}, "1 THz": {"by_the_defects": 0.37, "by_their_mass_alone": 0.06, "by_their_bonds_alone": 0.3, "in_the_pure_crystal": 3.4}, "1.5 THz": {"by_the_defects": 2.5, "by_their_mass_alone": 0.47, "by_their_bonds_alone": 1.8, "in_the_pure_crystal": 5.1}, "2 THz": {"by_the_defects": 18, "by_their_mass_alone": 3.8, "by_their_bonds_alone": 7.9, "in_the_pure_crystal": 14}, "3 THz": {"by_the_defects": 42, "by_their_mass_alone": 9.3, "by_their_bonds_alone": 30, "in_the_pure_crystal": 35}, "4 THz": {"by_the_defects": 42, "by_their_mass_alone": 7.0, "by_their_bonds_alone": 37, "in_the_pure_crystal": 43}}}, "lowest_resonance": "none up to 4.4 THz, below which over 90% of the pure crystal's heat is carried", "the_guest's_neighbours": [{"to": "4 As", "distance_Å": 2.4, "stretching_constant_eV_per_Å2": 5.5}], "Al's_neighbours_in_the_pure_crystal": [{"to": "4 As", "distance_Å": 2.46, "stretching_constant_eV_per_Å2": 5.8}], "principal_stiffnesses_against_moving_that_atom_alone_eV_per_Å2": {"Fe": [9.0, 9.0, 9.0], "Al in the pure crystal": [9.6, 9.6, 9.6]}}}, "agreement": "At 300 K, 1e20 of these defects per cm³ lower the mean conductivity by 45% in r²SCAN, 48% in HSE06 and 39% in PBEsol. So the methods agree closely on the added resistivity, whose largest value is 1.11 times the smallest. Beside that of the Al that it replaces, the guest's mean stiffness is 12% lower in r²SCAN, 13% lower in HSE06 and 7% lower in PBEsol. In r²SCAN the changes of mass and of the bonds scatter about equally; in HSE06 and PBEsol the change of the bonds alone scatters more than that of mass. None of them has a resonance in the range that was searched.", "structure": {"host": {"cell_in_Å": {"r²SCAN": {"a": 5.677}, "HSE06": {"a": 5.676}, "PBEsol": {"a": 5.682}}, "sites_in_r²SCAN": [["Al", "4a", 0.0, 0.0, 0.0], ["As", "4c", 0.25, 0.25, 0.25]], "starting_structure": "a measured one from the Crystallography Open Database"}, "the_guest's_place_in_r²SCAN_as_fractions_of_the_cell": [0.0, 0.0, 0.0], "nearby_atoms_in_r²SCAN_in_Å_from_the_guest_with_x_along_a_and_y_in_the_plane_of_a_and_b": [["Fe", 0.0, 0.0, 0.0], ["As", 1.41, 1.41, 1.41], ["As", -1.41, -1.41, 1.41], ["As", -1.41, 1.41, -1.41], ["As", 1.41, -1.41, -1.41], ["Al", 2.83, 2.83, 0.0], ["Al", -2.84, -2.84, 0.0], ["Al", -2.84, 0.0, -2.83], ["Al", 0.0, 2.83, -2.83], ["Al", 2.83, 0.0, 2.84], ["Al", 0.0, -2.84, 2.84], ["Al", 2.83, -2.84, 0.0], ["Al", 0.0, -2.84, -2.83], ["Al", 2.83, 0.0, -2.83], ["Al", -2.84, 2.83, 0.0], ["Al", -2.84, 0.0, 2.84], ["Al", 0.0, 2.83, 2.84]]}, "notes": {"on all the methods": ["These values are for this defect alone, spread at random, with no clusters or precipitates. The higher concentrations may be far more than the crystal can dissolve.", "Scattering by the defect's spin, or by its hopping between equivalent distortions, is left out.", "Spin–orbit coupling is left out.", "In r²SCAN, the added resistivity at 1e20 per cm³ changes by 0.74% without the finest mesh of wavevectors, by relaxation times, and by 3.5% if the second neighbours' own force constants come from the strain alone.", "The pure crystal's own force constants and scattering rates were calculated once beforehand, in 100 core-hours, which the runs below leave out."], "on HSE06": ["Left free, it lost some of the symmetry of r²SCAN's structure in the small supercell, but gained under 1 meV by that. The single k-point lacks that symmetry too and is the likely cause, so it was relaxed again with the symmetry held, and that is the structure used. "], "on PBEsol": ["Left free, it lost some of the symmetry of r²SCAN's structure in the small supercell, but gained under 1 meV by that. The single k-point lacks that symmetry too and is the likely cause, so it was relaxed again with the symmetry held, and that is the structure used."]}, "run_times": ["r²SCAN relaxation in VASP, 2 runs (64 to 216 atoms): 624 to 1,137 s each on 32 vCPUs (AMD EPYC, Intel Xeon).", "r²SCAN relaxation in VASP (64 atoms): 131 s on 16 vCPUs (AMD EPYC).", "r²SCAN force constants in VASP (64 atoms): 1,393 s on 16 vCPUs (Intel Xeon).", "the change in the force constants, and the supercell's stability, 4 runs: 1 to 2 s each on 4 vCPUs (AMD EPYC).", "r²SCAN force constants in VASP, 2 runs (216 atoms): 5,433 to 5,462 s each on 32 vCPUs (AMD EPYC, Intel Xeon).", "the T-matrix, and the Boltzmann equation in phono3py, 3 runs: 305 to 386 s each on 16 vCPUs (AMD EPYC, Intel Xeon).", "the scattering's phase shifts, for any resonances, 3 runs: 73 to 77 s each on 16 vCPUs (Intel Xeon).", "HSE06 relaxation in VASP, 2 runs (64 atoms): 673 to 827 s each on 16 vCPUs (AMD EPYC, Intel Xeon).", "HSE06 single point, with the orbitals' phases, in VASP (64 atoms): 386 s on 16 vCPUs (AMD EPYC).", "HSE06 force constants in VASP, 3 runs (64 atoms): 1,453 to 2,199 s each on 16 vCPUs (AMD EPYC, Intel Xeon).", "PBEsol relaxation in VASP, 2 runs (64 atoms): 142 to 161 s each on 16 vCPUs (AMD EPYC, Intel Xeon).", "PBEsol force constants in VASP (64 atoms): 539 s on 16 vCPUs (AMD EPYC)."]}